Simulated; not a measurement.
{"formula": "NaBiPo2", "space_group": "R-3m", "property": "effective masses", "method": {"name": "r²SCAN+rVV10 without spin–orbit coupling or phonons, as the bare bands' conductivity masses, averaged over each edge's carriers at 300 K", "program": "The DFT code and BoltzTraP2 26.3.1", "known_error": "In our tests on two lead chalcogenides, of whose gaps spin–orbit coupling takes much, masses without it were about four times the measured ones or more."}, "notes": ["A carrier's mass is the harmonic mean over directions.", "The distance to the next band is the least at one k-point, among the states within 0.1 eV of the edge.", "Coordinates of k are in the reciprocal axes of the conventional cell.", "The remaining notes are on the crystal's structure and ground state.", "Nearly all the compounds of Po from which the hull is built are copies of like elements' compounds, so a missing competing phase is likelier than usual.", "Without spin–orbit coupling, the gap in r²SCAN+rVV10 of a compound of Pb, Bi or Po can be far wider than the real one, as it is in PbTe and Bi₂Te₃.", "With spin–orbit coupling a gap in r²SCAN+rVV10 is usually too narrow, so it needn't be nearer the real one than the gap without."], "caution": "Some of these results are doubtful; see the notes after them.", "structure": {"cell": {"a": 4.563, "c": 23.024}, "sites": [["Na", "3a", 0, 0, 0], ["Bi", "3b", 0, 0, 0.5], ["Po", "6c", 0, 0, 0.2472]], "relaxed_in": "r²SCAN+rVV10", "starting_structure": "a guess, made by putting other elements into another crystal's structure, with its cell estimated from like compounds, by learned potentials and a fit to DFT's volumes"}, "values": {"electron_mass_mₑ": 0.091, "electron_masses_by_direction_mₑ": {"in the ab plane": 0.066, "along c": 0.36}, "electron_density_of_states_mass_mₑ": 0.11, "effective_density_of_conduction_states_at_300_K_per_cm3": 8.9e+17, "conduction_bottom_at": "zone-boundary point k = (0, 0, 1.5)", "distance_to_the_next_conduction_band_eV": 1.2, "hole_mass_mₑ": 0.58, "hole_masses_by_direction_mₑ": {"in the ab plane": 0.47, "along c": 1.1}, "hole_density_of_states_mass_mₑ": 2.9, "effective_density_of_valence_states_at_300_K_per_cm3": 1.3e+20, "valence_top_at": "near k = (0.13, 0, 0.8)", "distance_to_the_next_valence_band_eV": 0.08}, "ground_state": {"method": "r²SCAN+rVV10", "program": "dft", "energy_above_hull_meV_per_atom": 0, "magnetic_order": "none"}, "notes_on_the_results": {"notes": ["Spin–orbit coupling, which is left out, takes much of HSE06's gap, so the real masses may be far from these, and even several times lighter.", "With spin–orbit coupling HSE06 leaves little or no gap, so the real crystal may be a semimetal without these band edges.", "The remaining notes are on the crystal's structure and ground state.", "Spin–orbit coupling takes the ground state's density of states at the Fermi level from 0.00 to 0.06 per eV per atom."]}, "run_times": {"this_property": ["r²SCAN+rVV10 single point with band energies, 4 runs (4 atoms, 196 k-points): from 12 s (bands at 1 k-point) to 31 s (bands at 263 k-points) on 4 vCPUs (Intel Xeon), summing to 89 s.", "r²SCAN+rVV10 single point with band energies, 3 runs (4 atoms, 196 k-points): from 12 s (bands at 320 k-points) to 14 s (bands at 279 k-points) on 16 vCPUs (Intel Xeon), summing to 39 s.", "BoltzTraP2, band interpolation and Boltzmann transport (4 atoms, 4 bands, 804 irreducible k-points): 34 s on 4 vCPUs (Intel Xeon).", "Together these used 19 vCPU-minutes."]}}